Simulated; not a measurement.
{"formula": "NbBr5", "space_group": "P-1", "property": "spin–orbit splittings at the band edges", "method": {"name": "r²SCAN with spin–orbit coupling", "program": "dft", "known_error": "In our tests on 11 semiconductors with no atom heavier than tellurium, r²SCAN's split-off energies were typically 5% under the measured ones (in Carrier and Wei, arXiv:cond-mat/0403409), while its gaps are usually too narrow, and its spin splittings have had only one test against measurement (Sakano et al., arXiv:1205.3005)."}, "notes": ["The bands, and so the gap, were made self-consistent with spin–orbit coupling, with no atom moved.", "The crystal has an inversion, which with time reversal keeps every level twofold, so no band's spins are split.", "Coordinates of k are in the reciprocal axes of the conventional cell."], "caution": "The crystal's structure or ground state is in some doubt; see the notes after the results.", "structure": {"cell": {"a": 6.485, "b": 7.067, "c": 9.614, "alpha": 108.93, "beta": 90.89, "gamma": 116.15}, "sites": [["Nb", "2i", 0.1073, 0.2225, 0.2236], ["Br", "2i", 0.0763, 0.8139, 0.5621], ["Br", "2i", 0.1236, 0.6156, 0.8516], ["Br", "2i", 0.2479, 0.1873, 0.9547], ["Br", "2i", 0.3105, 0.0051, 0.2484], ["Br", "2i", 0.4559, 0.5861, 0.3348]], "relaxed_in": "r²SCAN+rVV10", "starting_structure": "a measured one from the Crystallography Open Database"}, "values": {"r²SCAN_gap_without_the_coupling_eV": 1.76, "r²SCAN_gap_with_the_coupling_eV": 1.66, "valence_top_at": "Γ", "conduction_bottom_at": "near k = (0.29, 0.19, −0.33)", "valence_spin_splitting_meV": 0, "valence_spin_splitting_coefficient_α_eV_Å": 0, "conduction_spin_splitting_meV": 0, "conduction_spin_splitting_coefficient_α_eV_Å": 0}, "measured": ["Measured on NbBr5 (phase not stated): band gap 2.0 eV."], "ground_state": {"method": "r²SCAN+rVV10", "program": "dft", "energy_above_hull_meV_per_atom": 0, "magnetic_order": "none"}, "notes_on_the_results": {"notes": ["Without the coupling, neither edge is a threefold level that lies clear of the other bands, so no split-off energy is given.", "The remaining notes are on the crystal's structure and ground state.", "In our tests on crystals of molecules, so narrow a gap in r²SCAN+rVV10 was typically 25 to 40% narrower than HSE06's."]}, "run_times": {"this_property": ["r²SCAN single point (12 atoms, 32 k-points): 10 s on 4 vCPUs (AMD EPYC).", "r²SCAN single point (12 atoms, 120 k-points): 6 s on 16 vCPUs (AMD EPYC).", "r²SCAN single point with band energies, 3 runs (12 atoms, 32 k-points): from 4 s (bands at 31 k-points) to 10 s (bands at 132 k-points) on 16 vCPUs, summing to 19 s.", "r²SCAN+SOC single point with band energies (12 atoms, 32 k-points, with a search for the band edges over many further k-points): 10 s on 16 vCPUs (AMD EPYC).", "Together these used 10 vCPU-minutes."]}}